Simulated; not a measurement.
{"formula": "KAg2MnCl6", "space_group": "P1", "property": "electric field gradients and quadrupole couplings", "method": {"name": "r²SCAN+U+rVV10 (U = 1.7 eV on Mn)", "program": "dft", "known_error": "In our tests on 74 crystals, none a known magnet or with a U, 83 quadrupole couplings lay typically 10% from the measured ones, but small ones can be far off, and in four salts with nearly degenerate d orbitals Fe's Mössbauer splittings were mostly 1.6 to 3 times too large."}, "notes": ["The gradients are for atoms at rest. Vzz is the tensor's principal value of largest size. A coupling is the size of eQVzz/h, for the isotope's tabulated quadrupole moment Q (Stone, IAEA, INDC(NDS)-0833, 2021). A site's number counts its element's sites in the structure's order.", "The gradients are those of the magnetic state, whose order, uneven filling of the orbitals or slight distortion can give a site a gradient or an asymmetry that the structure's symmetry forbids. Where it makes a site's atoms differ, the largest is given. An NQR line leaves out the hyperfine field of that order, which would split it.", "The remaining notes are on the crystal's structure and ground state.", "r²SCAN+U+rVV10 can choose the wrong magnetic order, or give one to a crystal that really has none."], "caution": "Some of these results are doubtful; see the notes after them.", "values": {"sites": {"K": {"Vzz_1e21_V_per_m2": 1.08, "asymmetry": 0.09, "isotope": "39K", "quadrupole_coupling_size_MHz": 1.57, "highest_NQR_line_MHz": 0.787}, "Ag1": {"Vzz_1e21_V_per_m2": -3.22, "asymmetry": 0.39}, "Ag2": {"Vzz_1e21_V_per_m2": -1.62, "asymmetry": 0.95}, "Mn": {"Vzz_1e21_V_per_m2": 0.48, "asymmetry": 0.46, "isotope": "55Mn", "quadrupole_coupling_size_MHz": 3.8, "highest_NQR_line_MHz": 1.1}, "Cl1": {"Vzz_1e21_V_per_m2": -9.56, "asymmetry": 0.44, "Vzz_axis": "at 82° to its shortest bond (to Mn)", "isotope": "35Cl", "quadrupole_coupling_size_MHz": 18.9, "highest_NQR_line_MHz": 9.74}, "Cl2": {"Vzz_1e21_V_per_m2": 13.0, "asymmetry": 0.53, "Vzz_axis": "towards a neighbouring Ag", "isotope": "35Cl", "quadrupole_coupling_size_MHz": 25.7, "highest_NQR_line_MHz": 13.5}, "Cl3": {"Vzz_1e21_V_per_m2": 10.9, "asymmetry": 0.74, "Vzz_axis": "towards a neighbouring Ag", "isotope": "35Cl", "quadrupole_coupling_size_MHz": 21.5, "highest_NQR_line_MHz": 11.7}, "Cl4": {"Vzz_1e21_V_per_m2": -9.86, "asymmetry": 0.32, "Vzz_axis": "at 85° to its shortest bond (to Mn)", "isotope": "35Cl", "quadrupole_coupling_size_MHz": 19.5, "highest_NQR_line_MHz": 9.9}, "Cl5": {"Vzz_1e21_V_per_m2": 8.89, "asymmetry": 0.89, "Vzz_axis": "towards a neighbouring Ag", "isotope": "35Cl", "quadrupole_coupling_size_MHz": 17.6, "highest_NQR_line_MHz": 9.87}, "Cl6": {"Vzz_1e21_V_per_m2": 9.24, "asymmetry": 0.98, "isotope": "35Cl", "quadrupole_coupling_size_MHz": 18.3, "highest_NQR_line_MHz": 10.5}}}, "structure": {"cell": {"a": 6.709, "b": 7.298, "c": 6.657, "alpha": 90.21, "beta": 118.21, "gamma": 117.71}, "sites": [["K", "1a", 0, 0, 0], ["Ag", "1a", 0.3959, 0.5905, 0.1948], ["Ag", "1a", 0.4242, 0.1383, 0.7014], ["Mn", "1a", 0.0374, 0.5678, 0.5155], ["Cl", "1a", 0.2281, 0.3648, 0.4376], ["Cl", "1a", 0.3062, 0.8373, 0.3587], ["Cl", "1a", 0.4607, 0.8203, 0.9214], ["Cl", "1a", 0.5815, 0.3685, 0.1224], ["Cl", "1a", 0.9272, 0.8533, 0.5395], ["Cl", "1a", 0.8872, 0.3533, 0.7623]], "relaxed_in": "r²SCAN+U+rVV10 (U = 1.7 eV on Mn)", "starting_structure": "a calculated one from the Alexandria database"}, "ground_state": {"method": "r²SCAN+U+rVV10", "program": "dft", "energy_above_hull_meV_per_atom": 45, "magnetic_order": "ferrimagnetic"}, "notes_on_the_results": {"notes": ["By Löwdin's projections, Cl2's p orbital along the axis of Vzz holds 1.73 electrons, and the two across it 1.92 each on average; Cl3's p orbital along the axis of Vzz holds 1.76 electrons, and the two across it 1.92 each on average; Cl4's p orbital along the axis of Vzz holds 1.96 electrons, and the two across it 1.83 each on average. These counts move charge from anions to cations, so they compare only between sites with like neighbours, and to about 0.03 electron. In our tests an imbalance of under 0.2 electron followed the gradient poorly.", "At K, Ag1, Ag2 and Mn, a coarser mesh of k-points may change the gradient by up to a quarter, or by 0.04 × 10²¹ V/m² where it is small.", "Where the asymmetry is near 1, Vzz's sign and axis say little.", "The remaining notes are on the crystal's structure and ground state.", "The crystal's relaxation moved far from the starting structure.", "The electrons with a U may settle in several states, and this is the lowest that a search found in this cell.", "The crystal comes out as a metal with its U, which suits insulators: a U favours moments, and an order of charges or orbitals that would open a gap can be missed."]}, "run_times": {"this_property": ["r²SCAN+U+rVV10 single point with electric field gradients, 2 runs (10 atoms, spin-polarised): 7.5 min (900 k-points) and 13 min (1,716 k-points) on 16 vCPUs (Intel Xeon).", "r²SCAN+U+rVV10 single point (10 atoms, 384 k-points, spin-polarised): 2.7 min on 16 vCPUs (Intel Xeon).", "Together these used 6.1 vCPU-hours."]}}